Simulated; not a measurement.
{"formula": "VPt3", "space_group": "I4/mmm", "property": "an error bar on a formation energy", "method": {"name": "BEEF-vdW's ensemble, starting from the crystal as relaxed in r²SCAN", "program": "VASP 6.6.1", "settings": {"compare": "elements"}, "run_in": "BEEF-vdW", "as_run": ["Energies in BEEF-vdW, by VASP. Each spread is one standard deviation over its ensemble of functionals, with the structures and densities held.", "The crystal was relaxed again in BEEF-vdW, from its ground state's magnetic order, and its volume grew by 3.4%."], "by_quantity": ["formation energy: BEEF-vdW, with its ensemble's spread"], "in_general": "The crystal, its elements and competing phases are relaxed in BEEF-vdW, a trained functional with an ensemble of variants (Wellendorff et al., 2012). Of our 124 nonmagnetic compounds, 65% had a measured enthalpy within one spread. BEEF-vdW's formation enthalpies were 0.18 eV per atom too shallow for insulators, 0.12 for carbides, nitrides and borides, and about right for intermetallics. The spread misses errors that all variants share, as in NiO. VASP gives the energies, their parts, forces and stresses, and ASE makes the ensemble's members from the parts. Our own scripts step the structures to their minima, take differences between phases, and work out the members' spread and shares."}, "notes": ["Energies in BEEF-vdW, by VASP. Each spread is one standard deviation over its ensemble of functionals, with the structures and densities held.", "It wasn't set against any competing phase.", "All the ensemble's functionals are GGAs, so its spread leaves out what a U or exact exchange would do to d or f electrons with moments. Our 124 test compounds had no moments."], "structure": {"cell": {"a": 3.861, "c": 7.91}, "sites": [["V", "2a", 0, 0, 0], ["Pt", "2b", 0, 0, 0.5], ["Pt", "4d", 0, 0.5, 0.25]], "relaxed_in": "r²SCAN", "starting_structure": "a measured one from the Crystallography Open Database"}, "values": {"formation_energy_in_BEEF-vdW_in_eV_per_atom": -0.427, "spread_of_the_formation_energy_over_BEEF-vdW's_ensemble_in_eV_per_atom": 0.117}, "notes_on_the_results": {"notes": ["The crystal was relaxed again in BEEF-vdW, from its ground state's magnetic order, and its volume grew by 3.4%.", "Formation energy: −0.427 eV per atom, with a spread of 0.117, from bcc V (space group Im-3m) and fcc Pt (space group Fm-3m, ferromagnetic in BEEF-vdW, unlike the real metal)."], "on_the_method": {"uncertainty_of_the_calculation": {"formation energy": "0.12 eV per atom"}}}, "run_times": {"this_calculation": ["VASP, BEEF-vdW single point, 2 runs (8 atoms, spin-polarised): 1.7 min (48 k-points, light settings) and 8.1 min (384 k-points) on 16 vCPUs (AMD EPYC).", "The learned potential PET-OMat, finite-difference Hessian to precondition DFT's relaxation, 3 runs (8 atoms): 8 to 11 s each on 4 vCPUs (Intel Xeon), summing to 28 s.", "VASP, BEEF-vdW relaxation, 3 runs (8 atoms, spin-polarised): from 8.4 min (180 k-points, 4 steps) to 14 min (384 k-points, 3 steps) on 16 vCPUs, summing to 32 min.", "VASP, BEEF-vdW single point with its error ensemble, 3 runs: from 22 s (1 atom, 20×20×20 k-mesh) to 6.0 min (8 atoms, 384 k-points, spin-polarised) on 16 vCPUs, summing to 6.8 min.", "Together these used 13 vCPU-hours."]}}